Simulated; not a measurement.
{"title": "Na dissolved in Mo₂C", "series": ["Guests in Mo₂C, between the sites", "Guests in Mo₂C, on the Mo site", "Na in conducting carbides, between the sites", "Na in conducting carbides, on a metal's site"], "method": "Plane-wave PAW DFT in our DFT code, in a neutral periodic cell of the ideal crystal, of fixed size, at 0 K, with no zero-point energy or spin–orbit coupling. The learned potentials PET-MAD-S 1.6 and PET-OMat-S 1.0 proposed starting structures, and give none of the values. r²SCAN relaxed them with quicker settings: a 2×2×2 k-mesh, a smearing of 0.2 eV, coarser grids, larger cores for a host's late metals, and plane waves that fade out around 390 eV. r²SCAN's energies are single points at those structures, on a 6×6×5 mesh (interpolated from a coarser one) with that cutoff at 450 eV and a search for lower electronic and magnetic states, and are extrapolated from a smearing of 0.1 eV to none. PBEsol, RPBE and optB86b-vdW gave single points on the coarse mesh, with spin only where r²SCAN has moments and with those structures stretched to each one's own lattice, and take r²SCAN's correction for the mesh.", "definitions": "A solution energy is that of putting one guest atom in the crystal, and is positive where that costs energy. The guest comes from body-centred cubic Na. A removed host atom goes to a reservoir at either of two limits. Each is where the host meets that pure element (body-centred cubic Mo; diamond) or, if that comes first, where the other element's vacancies cost nothing. Each method has its own limits, which are named as in r²SCAN. These are outer bounds, which ignore antisites, the host's other compounds and any that the guest would form. A relaxation volume is by how much the defect would swell the crystal at a fixed shape (which the bulk modulus also assumes), from the cell's pressure. The strain energy is roughly what that swelling would take off the solution energy, and hasn't been taken off. A route's highest saddle includes the making of any vacancy, and so is its activation energy in equilibrium, along its easiest direction. Routes and sites that aren't listed aren't compared, and may be lower.", "known_errors": "These solution energies haven't been checked against measurements. Interstitials' barriers in compounds haven't been checked against measurements. In compounds, activation energies were on average 51% off the measured ones, and 9 of 10 were too high. That misses our mark for the values. In tests, a final mesh 1.6 times as dense moved 9 solution energies by 0.03 eV on average (0.9% of their size, and 0.06 eV at most). Cells of twice the size moved 15 solution energies by 0.05 eV on average (1.4% of their size, and 0.19 eV at most). VASP in our DFT code's place moved 9 solution energies by 0.01 eV on average (0.3% of their size, and 0.03 eV at most).", "host": {"name": "Mo₂C", "structure": "anti-α-PbO₂ type", "space_group": "Pbcn (60)", "r²SCAN lattice constants, Å": [4.725, 6.052, 5.209], "r²SCAN bulk modulus, GPa": 308, "supercell": "144 sites, at least 12.05 Å from their images", "formation energy, eV per atom": {"r²SCAN": -0.17, "PBEsol": -0.2, "RPBE": -0.18, "optB86b-vdW": -0.19}, "r²SCAN mean Bader charges, e": {"Mo": 0.8, "C": -1.61}, "r²SCAN chemical potentials, in eV from the pure elements'": {"Mo-rich": {"Mo": 0.0, "C": -0.51}, "C-rich": {"Mo": -0.25, "C": 0.0}}}, "sites": {"on the Mo site": {"solution energy, eV": {"against pure Mo": {"r²SCAN": 2.38, "PBEsol": 2.85, "RPBE": 2.68, "optB86b-vdW": 2.63}, "Mo-rich": {"r²SCAN": 2.38, "PBEsol": 2.85, "RPBE": 2.68, "optB86b-vdW": 2.63}, "C-rich": {"r²SCAN": 2.12, "PBEsol": 2.55, "RPBE": 2.41, "optB86b-vdW": 2.35}}, "agreement": "r²SCAN, PBEsol, RPBE and optB86b-vdW put its value against pure Mo from 2.38 to 2.85 eV, a spread of 20% of r²SCAN's value.", "in r²SCAN": {"guest's nearest atoms' distances, Å": {"C": [2.21, 2.22, 2.24]}, "guest's Bader charge, e": 0.77, "guest's Bader volume, Å³": 6.4, "guest's moment, μB": 0.0, "relaxation volume, Å³": 2.8, "those distances in the perfect crystal, Å": {"C": [2.1, 2.1, 2.13]}, "guest's distance from the site, Å": 0.11, "largest move of a host atom, Å": 0.15, "strain energy of the fixed cell, eV": 0.0, "atoms around the guest (x y z from it, Å)": "C 1.12 -1.64 -0.96; C -1.35 -0.05 1.76; C -1.36 1.50 -0.95; Mo 2.22 -0.06 -1.83; Mo 2.33 1.53 0.84; Mo 2.31 -1.63 0.74; Mo -0.13 1.42 2.61; Mo -2.49 1.45 0.82; Mo -0.19 3.02 -0.03; Mo -0.15 1.48 -2.64; Mo -2.48 -1.56 0.85; Mo -0.11 -3.08 -0.04; Mo -0.20 -1.61 2.62; Mo -0.11 -1.61 -2.64; Mo -2.56 0.06 -1.82"}}, "added, as an interstitial": {"solution energy, eV": {"r²SCAN": 6.44, "PBEsol": 6.7, "RPBE": 6.75, "optB86b-vdW": 6.42}, "agreement": "r²SCAN, PBEsol, RPBE and optB86b-vdW put it from 6.42 to 6.75 eV, a spread of 5% of r²SCAN's value.", "in r²SCAN": {"form": "The guest lies off the sites, 1.8 Å from the nearest.", "guest's nearest atoms' distances, Å": {"Mo": [2.34, 2.34, 2.42, 2.43, 2.63, 2.63], "C": [2.36, 2.36, 2.42, 2.76, 2.76]}, "guest's Bader charge, e": 0.69, "guest's Bader volume, Å³": 5.5, "guest's moment, μB": 0.0, "relaxation volume, Å³": 12.9, "atoms around the guest (x y z from it, Å)": "Mo 1.56 -1.33 -1.13; Mo -1.56 -1.32 1.14; C 2.31 0.50 0.02; C -2.31 0.50 -0.01; C 0.00 -2.42 0.00; Mo -1.35 0.56 -1.94; Mo 1.34 0.56 1.94; Mo 1.27 2.13 -0.88; Mo -1.27 2.13 0.88; C 0.01 -0.98 -2.58; C -0.01 -0.98 2.58; Mo -1.18 -2.46 -1.70; Mo 1.18 -2.46 1.70", "strain energy of the fixed cell, eV": 0.09}}}, "compared": {"Mo-rich": {"lowest of these sites": {"r²SCAN": "Mo site", "PBEsol": "Mo site", "RPBE": "Mo site", "optB86b-vdW": "Mo site"}, "each route's highest saddle over the guest on its lowest site, eV": {"as an interstitial": {"r²SCAN": 4.86, "PBEsol": 4.7, "RPBE": 4.79, "optB86b-vdW": 4.63}, "by Mo vacancies": {"r²SCAN": 5.08, "PBEsol": 5.65, "RPBE": 4.99, "optB86b-vdW": 5.37}}, "lowest of these routes": {"r²SCAN": "as an interstitial", "PBEsol": "as an interstitial", "RPBE": "as an interstitial", "optB86b-vdW": "as an interstitial"}}, "C-rich": {"lowest of these sites": {"r²SCAN": "Mo site", "PBEsol": "Mo site", "RPBE": "Mo site", "optB86b-vdW": "Mo site"}, "each route's highest saddle over the guest on its lowest site, eV": {"as an interstitial": {"r²SCAN": 5.11, "PBEsol": 5.0, "RPBE": 5.06, "optB86b-vdW": 4.91}, "by Mo vacancies": {"r²SCAN": 4.82, "PBEsol": 5.34, "RPBE": 4.72, "optB86b-vdW": 5.09}}, "lowest of these routes": {"r²SCAN": "by Mo vacancies", "PBEsol": "as an interstitial", "RPBE": "by Mo vacancies", "optB86b-vdW": "as an interstitial"}}}, "run_times": ["r²SCAN relaxation of the perfect supercell, in our DFT code (144 atoms): 133 s on 16 vCPUs (AMD EPYC).", "r²SCAN single points at the full cutoff, on the fine mesh with a search for lower electronic states, and on the coarse mesh, in our DFT code (144 atoms): 696 s on 32 vCPUs (AMD EPYC).", "single points in PBEsol, RPBE, optB86b-vdW, in our DFT code (144 atoms): 395 s on 8 vCPUs (AMD EPYC).", "relaxations of a reference crystal or molecule in each functional, in our DFT code, 8 runs (1 to 12 atoms): 5 to 66 s each on 8 vCPUs (AMD EPYC, Intel Xeon).", "a search for single sites' forms with the learned potential PET-OMat-S 1.0, which only proposes structures (144 atoms): 68 s on 4 vCPUs (AMD EPYC).", "r²SCAN relaxations of one site, in our DFT code (144 atoms): 173 s on 8 vCPUs (Intel Xeon 6975P-C).", "r²SCAN single points at the full cutoff, on the fine mesh with a search for lower electronic states, and on the coarse mesh, in our DFT code, 4 runs (144 to 145 atoms): 41 to 45 s each on one H100.", "single points in PBEsol, RPBE, optB86b-vdW, in our DFT code, 2 runs (144 to 145 atoms): 18 to 31 s each on one H100.", "a search for forms and paths with the learned potential PET-OMat-S 1.0, which only proposes structures (145 atoms): 1,214 s on 8 vCPUs (AMD EPYC).", "a stretch of the search for the lowest path, which is many r²SCAN relaxations and elastic bands, in our DFT code (145 atoms): 319 s on one H100."]}